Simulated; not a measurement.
{"formula": "Rb3(AsF6)Cl2", "space_group": "C2/m", "property": "relaxed structure and formation energy", "method": {"name": "r²SCAN", "program": "dft", "known_error": "On oxides and halides in our tests, it missed measured formation enthalpies by 0.07 eV per atom and volumes by 1% on average. Its competing phases and elements may have used any of our builds. Put on one zero, their energies agreed within 0.13 meV per atom in nine of ten, but about one magnetic run in fifty ended in another state."}, "notes": ["A learned potential took the relaxation's first steps, and DFT finished it. No distortion of lower symmetry was looked for, except any that an order of spins or orbitals brings, so the crystal may be unstable against one.", "The hull is built from a list of measured and predicted phases of these elements, in the same method. Most of those were relaxed by a learned potential and then loosely by DFT, which in a few left the potential's cell as it was.", "A label such as Rb1 counts that element's sites, in the structure's order.", "The formation energy is relative to bcc Rb, black As (not its usual form), Cl₂ molecules and F₂ molecules.", "Our list of phases has no other structure of this formula, so none was compared.", "The gap of a halide in r²SCAN is typically 25 to 35% too narrow, by our tests."], "structure": {"cell": {"a": 15.625, "b": 7.737, "c": 4.877, "beta": 89.96}, "sites": [["Rb", "2a", 0, 0, 0], ["Rb", "4f", 0.25, 0.25, 0.5], ["As", "2d", 0, 0.5, 0.5], ["Cl", "4i", 0.1977, 0, 0.9956], ["F", "4i", 0.4005, 0, 0.3385], ["F", "8j", 0.0368, 0.3392, 0.279]], "relaxed_in": "r²SCAN", "before_relaxation": {"source": "a calculated one from the Alexandria database", "space_group": "C2/m", "cell": {"a": 15.833, "b": 7.87, "c": 4.916, "beta": 90.29}, "sites": [["Rb", "2a", 0, 0, 0], ["Rb", "4f", 0.25, 0.25, 0.5], ["As", "2d", 0, 0.5, 0.5], ["Cl", "4i", 0.1967, 0, 0.9925], ["F", "4i", 0.4013, 0, 0.3261], ["F", "8j", 0.0392, 0.3384, 0.2811]]}}, "values": {"formation_energy_eV_per_atom": -2.45, "energy_above_hull_meV_per_atom": 62, "cohesive_energy_eV_per_atom": 3.53, "band_gap_eV": 4.04, "gap_is_direct": true, "least_direct_gap_eV": 4.04, "density_g_per_cm3": 2.91, "volume_Å3_per_atom": 24.57, "magnetic_order": "none", "dimensions_of_bonding": 3, "is_polar": false, "nearest_neighbours_Å": {"As–F": 1.74, "Rb–F": 3.01, "Rb–Cl": 3.09}, "neighbours": {"Rb1": "4 F at 3.01 Å and 2 Cl at 3.09 Å", "Rb2": "4 F (2 at 3.14 and 2 at 3.57 Å) and 4 Cl (2 at 3.20 and 2 at 3.23 Å) [distorted RbF₄Cl₄ hexagonal bipyramid]", "As": "6 F at 1.74 Å [AsF₆ octahedron]", "Cl": "5 Rb (1 at 3.09, 2 at 3.20 and 2 at 3.23 Å)", "F1": "1 As at 1.74 Å and 2 Rb at 3.14 Å", "F2": "1 As at 1.74 Å and 2 Rb at 3.01 and 3.57 Å"}, "shortest_distances_of_other_pairs_Å": {"Rb–Rb": 3.87}, "lowest_mixture_of_other_formulas": [{"formula": "RbAsF6", "space_group": "R-3", "share_of_atoms": 0.667, "formation_energy_eV_per_atom": -2.654, "structure_is_from": "the Materials Project"}, {"formula": "RbCl", "space_group": "Fm-3m", "share_of_atoms": 0.333, "formation_energy_eV_per_atom": -2.225, "structure_is_from": "the Materials Project"}], "energy_above_that_mixture_meV_per_atom": 62}, "notes_on_the_results": {"notes": ["No moments survive from a start with parallel spins.", "The band gap is direct, at Γ."]}, "run_times": {"relaxation_and_ground_state": ["The learned potential PET-MAD, first guess at the structure, which DFT may not use (12 atoms): 12 s on 4 vCPUs (AMD EPYC).", "r²SCAN single point, 2 runs (12 atoms): 20 s (36 k-points, spin-polarised) and 23 s (120 k-points) on 4 vCPUs (Intel Xeon).", "r²SCAN relaxation (12 atoms, 36 k-points, 6 steps): 29 s on 4 vCPUs (Intel Xeon).", "r²SCAN single point with band energies (12 atoms, 36 k-points, bands at 60 k-points): 6 s on 16 vCPUs (AMD EPYC).", "r²SCAN single point with band energies (12 atoms, 36 k-points, bands at 5 k-points): 12 s on 4 vCPUs (Intel Xeon).", "Together these used 8.0 vCPU-minutes."]}}